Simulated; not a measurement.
{"formula": "LaV0.625Sc0.375O3", "space_group": "P2_1/c", "property": "random alloy", "of": {"alloy": "LaV1-xScxO3", "x": 0.375}, "method": {"name": "r²SCAN+U (U = 1 eV on V) on a special quasirandom cell of 80 atoms, at 0 K and without the entropy of mixing; the gap is HSE06's without spin–orbit coupling, from that cell's highest filled level to its lowest empty one", "program": "The DFT code, and icet 4.0 for the arrangement", "known_error": "In our tests on seven magnetic oxides of Ti or V, HSE06's gap was 0.9 to 2.2 eV wider than the measured one."}, "notes": ["The gap is that of one small arrangement, whose outermost levels may lie on a few atoms, so it can differ in a larger cell.", "r²SCAN+U can choose the wrong magnetic order for an end member, or give one to a crystal that really has none.", "The distances are means over each shared site's 6 nearest atoms.", "Sc is spread evenly over 2 kinds of site, though real atoms may prefer one.", "The formation energy is relative to double hcp La, hcp Sc (ferromagnetic in r²SCAN, unlike the real metal; the moments lower that metal by about 40 meV per Sc atom), V's fitted energy and O₂'s fitted energy."], "values": {"band_gap_eV": 2.72, "mixing_energy_meV_per_atom": 6.7, "interaction_parameter_eV_per_shared_site": 0.143, "formation_energy_eV_per_atom": -3.505, "net_spin_moment_μB_per_atom": null, "mean_sizes_of_spin_moments_in_atomic_spheres_μB": {"V": 1.49}, "density_g_per_cm3": 6.21, "volume_Å3_per_atom": 12.61, "volume_above_vegards_law_percent": 0.2, "mean_nearest_neighbour_distances_Å": {"V–O": 2.03, "Sc–O": 2.08}}, "structure": {"cell": {"a": 5.597, "b": 5.645, "c": 9.735, "beta": 124.92}, "sites": [["La", "4e", 0.2424, 0.0381, 0.75], [{"V": 0.625, "Sc": 0.375}, "2a", 0, 0, 0], [{"V": 0.625, "Sc": 0.375}, "2d", 0.5, 0, 0.5], ["O", "4e", 0.1631, 0.2119, 0.455], ["O", "4e", 0.2436, 0.7096, 0.4557], ["O", "4e", 0.3368, 0.0211, 0.2533]], "relaxed_in": "r²SCAN+U", "starting_structure": "one between the relaxed LaVO3 and LaScO3, both begun in the structure of LaVO3, which is a measured one from the Crystallography Open Database"}, "ground_state": {"method": "r²SCAN+U", "program": "dft", "energy_above_hull_meV_per_atom": 7}, "notes_on_the_results": {"notes": ["The cell's spins were started in the antiferromagnetic order that was found for LaVO3, with its ions' orbitals filled as in the end members. No other start was tried, so a lower state may exist, and a real alloy's spins may be disordered. The mixing energy is taken from each end member's own lowest state, which for LaScO3 has no moments.", "The cell's net moment of 0.05 μB per atom doesn't count as a value, since it depends on how this one arrangement shares the atoms between the two directions of spin.", "The structure is the supercell's average, in LaVO3's symmetry, and the atoms lie up to 0.10 Å from its sites. A learned potential took the relaxation's first steps, and DFT finished it."]}, "run_times": {"this_property": ["r²SCAN+U single point, 10 runs (20 atoms): from 9 s (36 k-points, light settings) to 75 s (36 k-points, spin-polarised) on 4 vCPUs, summing to 5.2 min.", "r²SCAN+U single point, 18 runs (spin-polarised): from 11 s (20 atoms, 36 k-points, light settings) to 12 min (80 atoms, 48 k-points) on 16 vCPUs, summing to 18 min.", "r²SCAN+U search for the lowest filling of the orbitals, 3 runs (20 atoms, spin-polarised, light settings): from 95 s (12 k-points) to 5.2 min (18 k-points) on 4 vCPUs, summing to 8.9 min.", "r²SCAN+U relaxation, 4 runs (20 atoms, 36 k-points, spin-polarised): from 51 s (5 steps) to 4.1 min (14 steps) on 4 vCPUs (Intel Xeon), summing to 7.8 min.", "r²SCAN+U relaxation, 2 runs (20 atoms, 150 k-points, spin-polarised, 2 steps): 4 to 8 s each on one H100 GPU.", "r²SCAN+U relaxation (80 atoms, 12 k-points, spin-polarised, 7 steps): 8.9 min on 16 vCPUs (AMD EPYC).", "r²SCAN+U single point with band energies, 3 runs (spin-polarised): from 49 s (20 atoms, 150 k-points, bands at 144 k-points) to 21 min (80 atoms, 48 k-points, bands at 80 k-points) on 16 vCPUs, summing to 43 min.", "r²SCAN+U single point with band energies, 2 runs (20 atoms, 150 k-points, spin-polarised): 47 s (bands at 30 k-points) and 94 s (bands at 52 k-points) on 4 vCPUs.", "The learned potential PET-MAD, first guess at the structure, which DFT may not use (20 atoms): 12 s on 4 vCPUs (AMD EPYC).", "r²SCAN single point, 3 runs (20 atoms): from 19 s (36 k-points, spin-polarised) to 24 s (150 k-points) on 4 vCPUs (AMD EPYC), summing to 64 s.", "r²SCAN relaxation, 2 runs (20 atoms): 7 s (24 k-points, 5 steps) and 16 s (36 k-points, 6 steps) on 16 vCPUs (AMD EPYC).", "r²SCAN single point with band energies, 3 runs (20 atoms, 150 k-points): from 10 s (bands at 19 k-points) to 14 s (bands at 72 k-points) on 16 vCPUs (AMD EPYC), summing to 34 s.", "The learned potential PET-OMat, relaxations of the shaken end members, with the choice of their supercell (80 atoms): 30 s on 4 vCPUs (Intel Xeon).", "icet and the learned potential PET-OMat, search for a special quasirandom structure, and its relaxation to start DFT from (80 atoms): 31 s on 4 vCPUs (Intel Xeon).", "r²SCAN+U relaxation, unconverged, 3 runs (80 atoms, 12 k-points, spin-polarised): from 13 min (7 steps) to 19 min (6 steps) on 16 vCPUs (AMD EPYC), summing to 46 min.", "HSE06 single point with band energies (80 atoms, 8 k-points, bands at 3 k-points, spin-polarised): 13 min on 32 vCPUs (AMD EPYC).", "Together these used 40 vCPU-hours and 13 s of an H100.", "Its runs, timed or not, include those on its pure end members."]}}